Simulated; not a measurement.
{"formula": "Ba2Ir3O9", "space_group": "I23", "property": "surface energy and work function", "of": {"face": "(1 1 1)", "terminations": ["3 O (out of BaO3), with 3 O at 0.52 Å beneath it as cut", "Ba (out of BaO3), with 3 O at 0.29 Å beneath it as cut"]}, "method": {"name": "r²SCAN on a slab", "program": "dft", "known_error": "In our r²SCAN tests on four faces of Fe and Ni, work functions were 0.25 to 1.0 eV too low, and Fe's mean surface energy matched measurement; other magnets' are untested."}, "notes": ["The slab was started in the crystal's magnetic order, and no other was tried at the face.", "The surface stress is rough: in our test on one face of a metal, it went from 0.8 to 1.9 N/m with the mesh and the thickness.", "The moments are sizes, for each element's outermost atoms, however deep those lie. Each is within a sphere whose radius is about 0.4 of its atom's shortest bond, so a change in that bond at the face changes the value by that alone.", "The cut shares one plane's atoms unevenly between the two sides, and a face that ends in a whole plane can have very different values.", "The cut breaks 11.6 Ba–O (2.61 to 3.00 Å) and 7.8 Ir–O (1.95 to 1.99 Å) bonds per nm², for the two new faces together.", "The slab's two sides differ, so its energy and stress are their means, and any pair of numbers is in the order of the terminations.", "The slab is bare and stoichiometric. A learned potential (PET-OMat) chose its cut and starting positions, from which r²SCAN relaxed it, with its middle held. A reconstruction may have been missed, and no other thickness was tried.", "The values leave out spin–orbit coupling.", "The remaining notes are on the crystal's structure and ground state.", "Without a U, r²SCAN can turn an insulating oxide or halide with moments into a metal.", "The magnetic orders were compared without spin–orbit coupling, which is strong on Ir, and can change which is lowest.", "r²SCAN can give a metal moments that are too large, or that the real one lacks, and can choose the wrong order."], "caution": "Some of these results are doubtful; see the notes after them.", "structure": {"cell": {"a": 9.452}, "sites": [["Ba", "8c", 0.1893, 0.1893, 0.1893], ["Ir", "12e", 0.3433, 0.5, 0], ["O", "12d", 0.3597, 0, 0], ["O", "24f", 0.0155, 0.3425, 0.7054]], "relaxed_in": "r²SCAN", "starting_structure": "a calculated one from the Materials Project", "slab": {"atoms": 112, "thickness_A": 10.9, "surface_cell": {"a": 13.37, "b": 13.37, "gamma": 60.0}}}, "values": {"mean_surface_energy_J_per_m2": 1.21, "work_function_eV": [5.43, 3.4], "mean_tensile_surface_stress_averaged_over_directions_N_per_m": 0.3, "outer_atoms_move_out_from_slab_middle_A": [{"O": -0.02}, {"Ba": 0.39}], "moment_within_spheres_of_topmost_atoms_μB": [{"Ir": 0.77}, {"Ir": 0.85}], "their_moment_within_spheres_in_the_crystal_μB": [{"Ir": 0.33}, {"Ir": 0.33}]}, "ground_state": {"method": "r²SCAN", "program": "dft", "energy_above_hull_meV_per_atom": 0, "magnetic_order": "antiferromagnetic"}, "notes_on_the_results": {"notes": ["Relaxing moves O atoms by up to 1.5 Å, so the values are of a face that has rearranged, and may no longer end as it was cut.", "Another cut of this face gives 1.1 J/m², as the mean of its two sides.", "The remaining notes are on the crystal's structure and ground state.", "Spin–orbit coupling takes the ground state's largest spin moment from 0.33 to 0.16 μB."]}, "run_times": {"this_property": ["The learned potential PET-OMat, first guess at the structure, which DFT may not use (56 atoms): 8 s on 4 vCPUs (Intel Xeon).", "The learned potential PET-OMat, screening and relaxations of candidate slabs, 6 runs: from 8 s (at most 96 atoms) to 5.6 min (at most 156 atoms, 3 faces) on 16 vCPUs, summing to 12 min.", "r²SCAN relaxation in a fixed cell, 3 runs (112 atoms, spin-polarised, cell with vacuum): from 94 min (12 k-points, 8 steps) to 2.0 h (12 k-points, 16 steps) on 32 vCPUs (AMD EPYC), summing to 5.2 h.", "r²SCAN relaxation in a fixed cell, 2 runs (112 atoms, 9 k-points, spin-polarised, cell with vacuum): 57 min (7 steps) and 95 min (11 steps) on 16 vCPUs (AMD EPYC).", "r²SCAN single point, 6 runs (spin-polarised): from 11 min (112 atoms, 25 k-points, cell with vacuum) to 2.0 h (112 atoms, 30 k-points, cell with vacuum) on 32 vCPUs, summing to 7.6 h.", "r²SCAN single point, 2 runs (56 atoms, spin-polarised): 12 min (252 k-points) and 18 min (300 k-points) on 16 vCPUs (AMD EPYC).", "r²SCAN relaxation in a fixed cell, with its SCF unconverged, 2 runs (112 atoms, 12 k-points, spin-polarised, cell with vacuum): 52 to 98 min each on 32 vCPUs.", "r²SCAN relaxation in a fixed cell, out of memory (112 atoms, 12 k-points, spin-polarised, cell with vacuum): 4 s on 32 vCPUs (AMD EPYC).", "r²SCAN single point, with its SCF unconverged (112 atoms, 25 k-points, spin-polarised, cell with vacuum): 38 min on 32 vCPUs (AMD EPYC).", "Together these used 562 vCPU-hours.", "These runs were for 6 cuts of its faces together."]}}